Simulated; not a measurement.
{"material": "amorphous In₅₅Sn₂₉Ga₉Zn₇ oxide", "family": "amorphous oxide semiconductors", "design": {"base": "In", "second": "Zn", "second_percent": 7, "third": "Ga", "third_percent": 9, "fourth": "Sn", "fourth_percent": 29}, "nominal_atomic_percent": {"Ga": 3.45, "In": 21.07, "O": 61.69, "Sn": 11.11, "Zn": 2.68}, "method": "One cell of this glass, which learned potentials quenched from the melt and DFT then relaxed. One cell's values scatter about the glass's. Springs kept the hot anions from pairing. So fast a quench leaves more disorder than a real glass has, and the composition may really crystallise or unmix. VASP then calculated the cells in r²SCAN+rVV10 at one k-point, without spin. A cell counts as relaxed if no force is over 0.15 eV/Å. A learned potential proposes how the ions follow a strain or a field, and directions in which it slides are pinned. That can leave one cell's modulus a fifth too high. The moduli are Voigt's averages, an upper bound. Neighbours are counted within 1.32 times the cation's usual distance to its three nearest anions, and their means are over the cations. The mean bond length averages each kind of bond's median. The formation energy is from the elements' crystals and molecules, whose runs had their own cutoff and k-meshes, with no correction. The electrons' responses are plain r²SCAN's. ε∞ is from our DFT code, by perturbation theory on a 3×3×3 mesh, with the cells as VASP had relaxed them. The ions' part of κ is VASP's, with Born charges from a finite field at one k-point. The spectrum is VASP's, of independent electrons on a 3×3×3 mesh, with the empty bands raised by HSE06's shift. Tauc's line is fitted where α is 30,000 to 200,000 per cm, and no gap is given where it ends well below the cells' lowest transitions. The index is at 633 nm, from our DFT code's ε∞, with that spectrum's dispersion.", "check_against_measurements": {"summary": "Against measurements on dense films and bulk glasses of oxides and oxynitrides, this method's mean error, and its root-mean-square error in a change, were: density 1% low and 5% (45 cases); Young's modulus 18% low and 21% (29 cases); index 1% high and 3% (34 cases); dielectric constant κ 3% low and 37% (76 cases); Tauc gap 13% low and 23% (31 cases, and 1 with no value). Over amorphous materials of all sorts, they were 1% high and 2% for 50 bond lengths, and 1% high and 13% for 53 coordination numbers. No formation energy or thermal conductivity was compared. Those cases had ε∞ from VASP's finite field at one k-point, so the index and κ with our DFT code's ε∞ haven't been compared with measurements.", "properties": {"density": {"bar": "met", "least_change_taken_as_resolved": "12%"}, "Young's modulus": {"bar": "missed, with an error in a change of 21% (23% among films), against a bar of 11% and 64% for predicting no change", "least_change_taken_as_resolved": "26%"}, "refractive index": {"bar": "missed, with an error in a change of 4.1% among films, against a bar of 3.5% and 19% for predicting no change", "least_change_taken_as_resolved": "7%"}, "dielectric constant κ": {"bar": "missed, with an error in a change of 37% (45% among films), against a bar of 15% and 90% for predicting no change", "least_change_taken_as_resolved": "57%"}, "mean bond length": {"bar": "missed, with an error in a change of 2.7% among films, against a bar of 2% and 22% for predicting no change", "least_change_taken_as_resolved": "4%"}, "mean coordination number": {"bar": "missed, with an error in a change of 13% (15% among films), against a bar of 10% and 69% for predicting no change", "least_change_taken_as_resolved": "17%"}}}, "atoms_in_the_cell": {"Ga": 3, "In": 21, "O": 61, "Sn": 11, "Zn": 3}, "density_g_per_cm3": 6.582, "youngs_modulus_gpa": 110.086, "mean_coordination": 5.447, "mean_bond_length_angstrom": 2.099, "formation_energy_ev_per_atom": -1.773, "static_dielectric_constant": 15.282, "refractive_index": 2.162, "bulk_modulus_gpa": 103.503, "shear_modulus_gpa": 41.613, "electronic_dielectric_constant": 4.389, "hse06_gap_between_levels_at_gamma_ev": 1.822, "failures": [], "structure_from_the_learned_potential": {"cubic_cell_side_angstrom": 10.882, "positions_angstrom": {"Ga": [[4.048, 0.404, 7.606], [2.043, 0.605, 10.149], [3.333, 2.768, 1.515]], "In": [[5.845, 2.67, 10.222], [10.527, 7.018, 5.673], [0.721, 3.639, 0.111], [4.703, 1.708, 4.343], [9.878, 7.364, 1.173], [10.658, 9.143, 9.014], [7.717, 4.176, 5.353], [3.675, 7.865, 8.483], [1.139, 1.352, 3.236], [0.69, 6.219, 8.724], [5.725, 5.434, 8.312], [4.303, 5.293, 5.233], [8.783, 2.139, 8.936], [9.719, 3.745, 2.988], [5.008, 10.378, 1.282], [5.351, 8.91, 6.114], [8.622, 10.668, 6.712], [0.655, 1.022, 7.184], [7.623, 0.932, 3.531], [2.24, 9.701, 5.306], [7.398, 7.238, 4.044]], "O": [[7.904, 6.688, 0.666], [8.24, 9.258, 8.586], [10.675, 1.981, 1.586], [2.518, 4.472, 1.345], [5.201, 5.659, 1.52], [5.99, 4.473, 6.422], [5.963, 7.466, 7.592], [5.712, 0.355, 3.02], [4.481, 4.094, 9.49], [1.016, 3.397, 3.622], [7.061, 3.252, 8.645], [9.673, 3.513, 5.111], [2.354, 2.268, 10.865], [10.675, 4.971, 1.606], [0.763, 5.626, 6.77], [5.114, 2.794, 1.281], [0.191, 5.629, 4.24], [3.729, 5.738, 7.48], [1.111, 7.356, 1.749], [1.897, 4.72, 9.516], [4.31, 0.059, 5.759], [8.253, 0.722, 10.369], [9.816, 3.647, 9.91], [9.542, 1.65, 7.173], [10.187, 6.352, 10.242], [1.133, 3.016, 7.43], [0.607, 10.304, 2.387], [4.048, 8.322, 1.293], [4.928, 9.785, 8.294], [10.218, 9.188, 0.174], [6.76, 2.047, 5.201], [6.259, 8.181, 2.6], [7.223, 4.032, 0.353], [7.92, 2.748, 2.623], [6.985, 0.658, 7.772], [2.359, 0.301, 8.351], [2.828, 10.461, 0.553], [10.006, 7.498, 7.707], [1.383, 0.708, 5.204], [2.866, 3.843, 5.785], [4.31, 2.221, 7.67], [3.143, 1.564, 2.859], [4.796, 6.789, 9.978], [6.386, 9.221, 0.094], [1.672, 8.017, 9.152], [8.434, 6.389, 5.785], [3.062, 6.237, 3.756], [10.651, 10.047, 7.193], [9.2, 0.174, 4.718], [7.665, 5.181, 3.446], [3.305, 8.463, 6.504], [7.509, 8.97, 5.846], [5.041, 3.772, 3.802], [3.134, 9.314, 3.488], [5.41, 7.118, 4.883], [0.421, 8.715, 4.804], [0.196, 0.526, 9.91], [9.284, 7.819, 3.171], [8.763, 10.544, 2.21], [5.349, 0.682, 10.361], [7.754, 5.881, 8.652]], "Sn": [[6.691, 10.359, 9.378], [9.979, 9.621, 3.606], [9.857, 0.277, 0.66], [6.348, 4.126, 2.25], [1.51, 5.568, 2.75], [0.791, 4.012, 5.591], [5.958, 7.378, 0.763], [7.965, 7.542, 7.473], [2.184, 9.023, 1.767], [8.545, 5.184, 10.315], [2.999, 3.843, 7.928]], "Zn": [[4.365, 7.687, 3.274], [3.809, 5.306, 0.027], [6.197, 2.394, 7.066]]}}, "structure_relaxed_by_dft": {"cubic_cell_side_angstrom": 10.875, "positions_angstrom": {"Ga": [[4.051, 0.399, 7.61], [2.034, 0.617, 10.137], [3.345, 2.778, 1.52]], "In": [[5.86, 2.665, 10.214], [10.525, 7.015, 5.662], [0.729, 3.645, 0.114], [4.69, 1.71, 4.353], [9.865, 7.364, 1.178], [10.639, 9.129, 9.012], [7.726, 4.176, 5.364], [3.662, 7.853, 8.479], [1.143, 1.345, 3.232], [0.691, 6.209, 8.715], [5.728, 5.431, 8.309], [4.302, 5.288, 5.226], [8.806, 2.147, 8.942], [9.712, 3.724, 2.975], [4.989, 10.386, 1.283], [5.348, 8.9, 6.115], [8.608, 10.668, 6.704], [0.644, 1.024, 7.175], [7.611, 0.923, 3.531], [2.243, 9.694, 5.311], [7.388, 7.232, 4.042]], "O": [[7.893, 6.691, 0.661], [8.231, 9.239, 8.593], [10.654, 1.982, 1.591], [2.517, 4.479, 1.349], [5.206, 5.641, 1.503], [5.99, 4.478, 6.416], [5.971, 7.463, 7.586], [5.697, 0.354, 3.024], [4.49, 4.082, 9.485], [1.025, 3.392, 3.617], [7.077, 3.251, 8.632], [9.675, 3.513, 5.107], [2.36, 2.278, 10.858], [10.655, 4.97, 1.599], [0.766, 5.617, 6.763], [5.13, 2.78, 1.278], [0.195, 5.631, 4.235], [3.724, 5.732, 7.474], [1.098, 7.349, 1.754], [1.911, 4.73, 9.519], [4.304, 0.047, 5.755], [8.235, 0.721, 10.36], [9.834, 3.666, 9.889], [9.524, 1.659, 7.158], [10.188, 6.367, 10.236], [1.138, 3.011, 7.439], [0.6, 10.295, 2.383], [4.03, 8.302, 1.28], [4.917, 9.76, 8.299], [10.221, 9.191, 0.177], [6.755, 2.036, 5.199], [6.25, 8.177, 2.602], [7.253, 4.015, 0.361], [7.908, 2.738, 2.626], [6.955, 0.633, 7.757], [2.349, 0.303, 8.339], [2.814, 10.46, 0.552], [10.009, 7.494, 7.695], [1.382, 0.711, 5.202], [2.872, 3.825, 5.774], [4.312, 2.219, 7.657], [3.145, 1.56, 2.859], [4.799, 6.788, 9.962], [6.377, 9.22, 0.106], [1.665, 8.016, 9.156], [8.434, 6.376, 5.782], [3.062, 6.236, 3.752], [10.634, 10.046, 7.198], [9.205, 0.185, 4.716], [7.658, 5.174, 3.449], [3.297, 8.437, 6.499], [7.518, 8.963, 5.829], [5.03, 3.766, 3.792], [3.121, 9.317, 3.482], [5.407, 7.114, 4.888], [0.425, 8.717, 4.801], [0.177, 0.569, 9.905], [9.273, 7.814, 3.175], [8.744, 10.529, 2.207], [5.332, 0.682, 10.345], [7.762, 5.877, 8.648]], "Sn": [[6.68, 10.341, 9.377], [9.97, 9.617, 3.606], [9.84, 0.281, 0.662], [6.348, 4.121, 2.249], [1.508, 5.571, 2.749], [0.798, 4.002, 5.586], [5.945, 7.375, 0.769], [7.97, 7.533, 7.464], [2.175, 9.013, 1.759], [8.552, 5.19, 10.313], [3.004, 3.837, 7.924]], "Zn": [[4.356, 7.693, 3.282], [3.786, 5.311, 0.005], [6.208, 2.39, 7.061]]}}, "run_times": ["r²SCAN response to a field in our DFT code, 4 runs (97 to 99 atoms): 29 to 33 s each on one H100."]}